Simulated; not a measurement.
{"formula": "Sc4IrPt3", "space_group": "Pmmm", "property": "Bader charges", "method": {"name": "r²SCAN, with Bader's analysis of the density", "program": "our DFT code", "known_error": "In our tests on over 100 crystals, our DFT code's and VASP's mean charges of an element differed by 0.01 e in the median, and by about 0.3 e at most, in perchlorates, where our DFT code's match a calculation with all the electrons."}, "notes": ["A Bader charge is not an oxidation state: in a salt it's usually smaller, and in an alloy it also counts how the atoms share the space.", "Our own script averages the atoms' charges, and gives any maximum of the density on a bond between two like atoms of a non-metal or metalloid to those atoms.", "Electrons between the atoms, as in an electride, count as an atom's unless the density has a maximum there.", "The values leave out spin–orbit coupling."], "values": {"mean_charges_e": {"Sc": 1.67, "Ir": -1.74, "Pt": -1.65}, "mean_basin_volumes_Å3": {"Sc": 9.9, "Ir": 25.1, "Pt": 24.9}}, "structure": {"cell": {"a": 3.198, "b": 4.669, "c": 9.34}, "sites": [["Sc", "1a", 0, 0, 0], ["Sc", "1c", 0, 0, 0.5], ["Sc", "2r", 0, 0.5, 0.2459], ["Ir", "1f", 0.5, 0.5, 0], ["Pt", "1h", 0.5, 0.5, 0.5], ["Pt", "2s", 0.5, 0, 0.2478]], "relaxed_in": "r²SCAN", "starting_structure": "a calculated one from the Alexandria database"}, "ground_state": {"method": "r²SCAN", "program": "our DFT code", "energy_above_hull_meV_per_atom": 21, "magnetic_order": "none"}, "run_times": {"this_property": ["Our DFT code, r²SCAN single point with Bader charges (8 atoms, 616 k-points): 30 s on 4 vCPUs (AMD EPYC)."]}}